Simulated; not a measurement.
{"formula": "RbMnZrF7", "space_group": "Cmcm", "property": "band gap", "method": {"name": "HSE06, without phonons or spin–orbit coupling", "program": "dft", "known_error": "We have no test on such salts of divalent manganese, and in our tests on ten ionic halides without moments, to which it gave 4 to 6 eV, HSE06 was 1.1 to 2.6 eV narrower than the measured band gap."}, "notes": ["Whether the gap is direct is judged in the zone of the magnetic cell, which is twice as large as the crystal's primitive cell and folds its bands.", "Excitations within a partly filled d shell can absorb light far below this gap.", "The remaining notes are on the crystal's structure and ground state.", "A measured crystal that otherwise matches it is reported with a distortion to a lower symmetry, which the calculated one lacks.", "r²SCAN+U can choose the wrong magnetic order, or give one to a crystal that really has none."], "caution": "The crystal's structure or ground state is in some doubt; see the notes after the results.", "values": {"band_gap_eV": 6.01, "gap_type": "direct", "least_direct_gap_eV": 6.01, "sizes_of_the_largest_moments_within_atomic_spheres_μB": {"Mn": 4.31}}, "structure": {"cell": {"a": 6.669, "b": 10.957, "c": 8.31}, "sites": [["Rb", "4a", 0, 0, 0], ["Mn", "4c", 0, 0.3083, 0.25], ["Zr", "4c", 0, 0.6917, 0.25], ["F", "4c", 0, 0.505, 0.25], ["F", "8f", 0, 0.2983, 0.5061], ["F", "8g", 0.1829, 0.8487, 0.25], ["F", "8g", 0.1984, 0.1419, 0.25]], "relaxed_in": "r²SCAN+U (U = 1.7 eV on Mn)", "starting_structure": "a measured one from the Crystallography Open Database"}, "ground_state": {"method": "r²SCAN+U", "program": "dft", "energy_above_hull_meV_per_atom": 0, "band_gap_eV": 4.8, "magnetic_order": "antiferromagnetic", "kind_of_order_is_decided_in_this_method": false}, "notes_on_the_results": {"notes": ["The remaining notes are on the crystal's structure and ground state.", "The crystal's relaxation began in space group P2_1/m with 20 atoms in the primitive cell, and ended within 0.03 Å of the higher symmetry of space group Cmcm.", "The magnetic order is undecided, since the lowest states are too close to rank with confidence.", "The gap depends on the order: in r²SCAN+U and on the same k-points, another state, with a net moment of 5.0 μB per formula unit, has a gap that is 0.28 eV narrower."]}, "run_times": {"this_property": ["HSE06 single point with band energies (40 atoms, 12 k-points, bands at 5 k-points, spin-polarised): 78 s on 32 vCPUs (AMD EPYC)."]}}